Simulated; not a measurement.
{"formula": "Ba5InBr5", "space_group": "C2/m", "property": "relaxed structure and formation energy", "method": {"name": "r²SCAN+rVV10", "program": "dft"}, "notes": ["A learned potential took the relaxation's first steps, and DFT finished it. No distortion of lower symmetry was looked for, except any that an order of spins or orbitals brings, so the crystal may be unstable against one.", "The hull is built from a list of measured and predicted phases of these elements, in the same method. Most of those were relaxed by a learned potential and then loosely by DFT, which in a few left the potential's cell as it was.", "The states at the Fermi level are averaged over about 0.1 eV.", "A label such as Ba1 counts that element's sites, in the structure's order.", "The formation energy is relative to bcc Ba, fcc In and solid Br₂.", "Our list of phases has no other structure of this formula, so none was compared."], "values": {"formation_energy_eV_per_atom": -1.796, "energy_above_hull_meV_per_atom": 74, "cohesive_energy_eV_per_atom": 3.72, "band_gap_eV": 0.0, "states_at_fermi_level_per_eV_per_atom": 0.21, "unenhanced_sommerfeld_coefficient_mJ_per_K2_per_mol_of_atoms": 0.49, "density_g_per_cm3": 4.31, "volume_Å3_per_atom": 42.08, "magnetic_order": "none", "dimensions_of_bonding": 3, "is_polar": false, "nearest_neighbours_Å": {"Ba–In": 3.32, "Ba–Br": 3.33}, "neighbours": {"Ba1": "2 In at 3.35 Å and 4 Br (2 at 3.47 and 2 at 3.51 Å)", "Ba2 and Ba3": "1 In at 3.32 to 3.33 Å and 5 Br at 3.33 to 3.39 Å", "In": "6 Ba (2 at 3.32, 2 at 3.33 and 2 at 3.35 Å) [octahedron]", "Br1": "4 Ba (2 at 3.33 and 2 at 3.38 Å)", "Br2 and Br3": "5 Ba at 3.35 to 3.51 Å"}, "lowest_mixture_of_other_formulas": [{"formula": "BaBr2", "space_group": "Pnma", "share_of_atoms": 0.682, "formation_energy_eV_per_atom": -2.556, "structure_is_from": "the Materials Project"}, {"formula": "Ba28In11", "space_group": "Imm2", "share_of_atoms": 0.308, "formation_energy_eV_per_atom": -0.398, "structure_is_by_analogy": true}, {"formula": "Ba3In2", "space_group": "P4_32_12", "share_of_atoms": 0.01, "formation_energy_eV_per_atom": -0.496, "structure_is_by_analogy": true}], "energy_above_that_mixture_meV_per_atom": 74}, "structure": {"cell": {"a": 15.047, "b": 6.701, "c": 9.695, "beta": 108.71}, "sites": [["Ba", "2a", 0, 0, 0], ["Ba", "4i", 0.3401, 0, 0.6714], ["Ba", "4i", 0.3372, 0, 0.166], ["In", "2b", 0, 0.5, 0], ["Br", "2d", 0, 0.5, 0.5], ["Br", "4i", 0.1717, 0, 0.8318], ["Br", "4i", 0.1753, 0, 0.3419]], "relaxed_in": "r²SCAN+rVV10", "before_relaxation": {"source": "a calculated one from the Alexandria database", "space_group": "C2/m", "cell": {"a": 15.68, "b": 6.794, "c": 9.853, "beta": 108.49}, "sites": [["Ba", "2a", 0, 0, 0], ["Ba", "4i", 0.3429, 0, 0.6766], ["Ba", "4i", 0.3444, 0, 0.1681], ["In", "2b", 0, 0.5, 0], ["Br", "2d", 0, 0.5, 0.5], ["Br", "4i", 0.179, 0, 0.8435], ["Br", "4i", 0.1844, 0, 0.3396]]}}, "notes_on_the_results": {"notes": ["Through its 4 Br, Ba1 shares edges with 2 Ba, and corners with 12 Ba (Ba–Br–Ba 87 to 179°). Through its 5 Br, Ba2 shares edges with 5 Ba, and corners with 9 Ba (Ba–Br–Ba 87 to 180°). Through its 5 Br, Ba3 shares edges with 6 Ba, and corners with 7 Ba (Ba–Br–Ba 87 to 180°). That count leaves out In.", "No moments survive from a start with parallel spins.", "It has no gap, as the valence and conduction bands overlap, by at least 0.24 eV."], "on_the_method": {"known_error": "On compounds with a large volume per atom in our tests, it missed measured formation enthalpies by 0.06 eV per atom and volumes by 1.7% on average. Its competing phases and elements may have used any of our builds. Put on one zero, their energies agreed within 0.13 meV per atom in nine of ten, but about one magnetic run in fifty ended in another state."}}, "run_times": {"relaxation_and_ground_state": ["The learned potential PET-MAD, first guess at the structure, which DFT may not use (11 atoms): 9 s on 4 vCPUs (AMD EPYC).", "r²SCAN+rVV10 single point, 2 runs (11 atoms): 11 s (36 k-points, light settings) and 29 s (30 k-points, spin-polarised) on 4 vCPUs (Intel Xeon).", "r²SCAN+rVV10 single point (11 atoms, 36 k-points, spin-polarised, light settings): 14 s on 16 vCPUs (Intel Xeon).", "r²SCAN+rVV10 relaxation, 2 runs (11 atoms): 27 s (200 k-points, 2 steps) and 37 s (96 k-points, 8 steps) on 16 vCPUs (Intel Xeon).", "r²SCAN+rVV10 single point with band energies, 3 runs (11 atoms, 108 k-points): from 11 s (bands at 15 k-points) to 29 s (bands at 154 k-points) on 16 vCPUs (Intel Xeon), summing to 55 s.", "Together these used 39 vCPU-minutes."]}}